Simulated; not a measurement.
{"material": "amorphous Si₇₇N₁₈C₅ at 2.630 g/cm³", "nominal_atomic_percent": {"C": 5.0, "N": 18.0, "Si": 77.0}, "how_its_cells_were_made": "Learned potentials (NEPs) cooled 6 melts of about 100 atoms (starting temperature 2700 to 3300 K) at 6 to 7.3 K/ps, at the stated density. Of several coolings of each, the amorphous one of lowest energy was annealed by the learned potential PET-MAD. The amorphous ones were 6 from NEP89. VASP, in r²SCAN+rVV10 without spin, then relaxed each glass's atoms at 0 K. Springs hindered gas molecules from forming while it was hot. The density is an input. So fast a quench leaves far more dangling bonds than a real film has, and the composition may really crystallise or unmix.", "cell": "Number 6 of 6. One cell's values scatter about the glass's.", "atoms_in_the_cell": {"C": 5, "N": 18, "Si": 77}, "structure": {"method": "A learned potential's quench, last relaxed in r²SCAN+rVV10 by our DFT code.", "cubic_cell_side_angstrom": 11.604, "positions_angstrom": {"C": [[8.33, 5.82, 4.25], [8.16, 4.09, 6.52], [9.64, 1.88, 7.14], [1.39, 8.13, 3.87], [6.77, 3.72, 5.77]], "N": [[7.69, 6.94, 7.13], [5.88, 8.92, 6.41], [11.02, 3.62, 5.74], [4.69, 1.66, 6.27], [5.25, 7.34, 8.59], [7.94, 2.81, 9.43], [5.22, 6.24, 5.94], [10.21, 4.36, 8.93], [3.02, 5.74, 3.81], [10.23, 6.27, 6.4], [3.89, 2.91, 3.84], [1.21, 3.7, 7.79], [3.58, 4.16, 6.36], [2.52, 6.18, 8.33], [11.48, 5.63, 3.89], [1.88, 2.08, 5.63], [11.04, 1.42, 7.14], [1.31, 5.76, 5.92]], "Si": [[9.43, 2.97, 5.65], [7.54, 1.09, 9.31], [8.71, 7.54, 8.45], [2.28, 2.12, 11.51], [4.05, 6.22, 9.2], [8.85, 11.11, 10.44], [4.72, 9.87, 7.3], [0.18, 1.73, 10.51], [4.3, 2.89, 10.49], [8.09, 0.73, 7.06], [2.14, 11.27, 7.35], [5.96, 3.03, 0.68], [5.68, 4.8, 2.14], [7.63, 9.19, 9.72], [9.69, 8.28, 3.04], [0.55, 2.65, 6.58], [6.95, 4.0, 10.29], [9.25, 0.09, 3.6], [8.57, 5.85, 6.11], [2.23, 4.96, 7.13], [1.41, 4.89, 11.13], [8.99, 3.36, 8.16], [4.76, 1.92, 2.65], [7.96, 5.67, 11.52], [7.61, 7.52, 3.74], [1.58, 3.64, 1.56], [4.31, 6.79, 4.49], [1.27, 9.17, 10.19], [11.5, 9.24, 4.19], [9.95, 5.98, 3.16], [8.76, 10.56, 5.68], [3.45, 4.33, 2.88], [5.25, 0.87, 9.71], [3.43, 0.62, 1.22], [11.22, 11.08, 9.92], [3.76, 7.64, 1.08], [1.44, 6.32, 4.26], [10.81, 9.67, 6.34], [5.21, 4.32, 8.85], [11.33, 5.27, 5.58], [8.91, 2.45, 3.39], [0.2, 0.02, 3.52], [3.61, 5.68, 11.41], [5.28, 8.94, 9.31], [5.26, 4.6, 6.54], [9.67, 9.09, 0.95], [1.8, 8.46, 2.06], [10.78, 7.61, 7.41], [2.93, 8.68, 4.82], [6.38, 1.85, 5.77], [0.27, 3.73, 9.27], [3.54, 10.75, 3.96], [5.61, 7.1, 2.54], [6.7, 1.04, 3.6], [4.32, 0.53, 7.55], [6.49, 9.89, 1.22], [3.48, 2.68, 5.5], [11.16, 6.22, 11.41], [1.86, 0.37, 5.16], [4.88, 11.01, 11.51], [11.38, 2.4, 2.61], [10.27, 2.55, 0.56], [9.58, 5.82, 9.75], [5.83, 10.49, 3.44], [8.48, 11.13, 1.26], [7.24, 4.29, 3.96], [1.41, 7.59, 8.33], [7.72, 8.06, 0.15], [1.99, 10.77, 2.2], [2.56, 9.06, 7.02], [9.79, 4.86, 1.11], [8.08, 1.87, 1.16], [6.01, 7.32, 7.03], [11.52, 11.46, 7.68], [3.61, 9.18, 10.92], [6.93, 9.26, 5.09], [0.17, 8.31, 0.43]]}}, "density": {"method": "It's an input.", "g_per_cm3": 2.63}, "pressure": {"method": "The static pressure at that density, in r²SCAN+rVV10 by our DFT code.", "known_error": "It was within 1.5 GPa of VASP's in 19 films. It depends on the quench, and isn't a prediction of a deposited film's stress.", "gpa": 1.9}, "thermal_conductivity": {"method": "Calculated by the harmonic theory of Allen and Feldman, in r²SCAN+rVV10 without spin, by our plane-wave PAW DFT code. That relaxed the cell's atoms again at its volume, to 0.003 eV/Å, and found its force constants by perturbation theory, at 500 eV and the k-point (¼, ¼, ¼). They were interpolated to 4×4×4 wavevectors, with the long-ranged forces of the Born charges. A mode's diffusivity sums its couplings to the others by the heat flux, and we gave that sum's delta function a Gaussian's standard deviation of 1.3 meV, which is four spacings of the lower half of the modes. The modes have Bose–Einstein statistics, and the structure is frozen at every temperature. Anharmonicity, the long free paths of sound waves, any electrons' heat and a film's interfaces are left out.", "known_error": "It failed its check, and can read far too low. For 17 films of silicon nitride, silicon and carbon at room temperature, it gave a median 0.7 of the measured value, and 0.4 to 1.0 for eight in ten. It told them apart no better than one constant does. Hydrogenated silicon came out at a third of the measured value, and a bulk diamond-like carbon at under a tenth. Three carbon films read 0.8 to 1.5 at room temperature, and 0.4 to 0.9 at 100 K.", "cautions": ["Some of these results are doubtful; see the notes after them."], "at_300_k_w_per_m_k": 0.85, "along_x_y_and_z_at_300_k_w_per_m_k": [1.0, 0.814, 0.733], "by_temperature_w_per_m_k": {"100 K": 0.451, "150 K": 0.628, "200 K": 0.738, "250 K": 0.806, "300 K": 0.85, "400 K": 0.902, "500 K": 0.928, "600 K": 0.944}, "notes_on_the_results": {"cautions": ["In this cell, halving or doubling the Gaussian changes the value at 100 K by 14%."]}}, "dielectric_response": {"method": "Perturbation theory in r²SCAN+rVV10 by our DFT code, on a shifted 2×2×2 mesh, with the ions' part from the harmonic modes at Γ. One soft mode can dominate that part in a cell.", "known_error": "These weren't checked against measurements, and defect levels in a quenched cell's gap can inflate them. In 16 cells the electronic constant was a median 7% above that of a method in VASP, and the static one 11%.", "electronic_dielectric_constant": 18.1, "static_dielectric_constant": 21.3, "mean_born_charges_e": {"C": -2.71, "N": -3.46, "Si": 0.98}}, "run_times": ["r²SCAN+rVV10 relaxation, perturbation theory with a field and Allen–Feldman sums in our DFT code (100 atoms): 769 s on 16 vCPUs (AMD EPYC)."]}